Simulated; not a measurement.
{"fragment": "NH3", "formula": "H3N", "covered_by": "(Cp)*, 4 in the cell, or 2.3 a nm²", "abbreviations": {"Cp": "cyclopentadienyl, C5H5"}, "face": "Mo(110)", "about": "Part of a network of reactions for the thermal atomic layer deposition of Mo on itself. The slab was cut from the crystal at rev-vdW-DF2's lattice (a = 3.149 Å), and is 6.7 Å thick, with its lowest 50% of atoms held. In rev-vdW-DF2's tests of this slab with Cl, CO and an adatom, a finer k-mesh than the energies' moved an energy of adsorption by up to 0.03 eV (1.5%), a wider cell (where the site was the same) by 0.02 eV (0.8%), and more held layers by 0.02 eV (0.9%), where the percentages are of those energies' mean size. ", "method": "Plane-wave PAW DFT in our DFT code. rev-vdW-DF2 made the structures and vibrations, from starts that learned potentials proposed, and r²SCAN+rVV10, optB88-vdW and RPBE are single points on those structures. optB88-vdW is close kin to rev-vdW-DF2, so their agreement shows little. RPBE has no dispersion, so it binds large fragments too weakly, to the slab and to each other. A star marks what is adsorbed. Energies are electronic, with no zero-point energy unless they say so. PET-MAD ran with D3 dispersion. The slab is Mo100, with its lowest 50 atoms held, in a cell of 1.75 nm² by 22.5 Å, with a dipole correction. Its k-mesh is 2×2 shifted for structures and 3×3 for energies, which are extrapolated from a Gaussian smearing of 0.2 eV. Each energy had a search for lower electronic states. rev-vdW-DF2's also tested for a magnet, and the other methods have spin only where it found one. In a bond or a structure the slab's atoms are marked (s) and the layer's (l), and z is from the slab's highest atom under the layer alone. Atoms count as bonded within 1.22 times the sum of their covalent radii plus 0.1 Å, and hollows of different stacking aren't told apart. Wavenumbers are with the slab held still, so by the reduced mass the stretch of a bond to one of its atoms is too low, by up to about half where that atom is much the lighter. The layer is held still too, so the stretch of a heavy atom's bond to one of its light atoms can be several times too low. The layer's copies are spectators, and whatever the equation names is added to them. Every structure has that same count, which stay whole on the slab but are arranged anew, and its energy is taken against the layer alone, as its own search arranged it, which needn't be the lowest way. What is added can squeeze the spectators into the rest of a small cell, which can cost more than on a wide face at this coverage. Only a metal atom that is added, bare or in a complex, may bond to spectators, and not if one of its ligands is their like. Any other bond to one counts as another species, and so as another step. Whether such a layer would form, or last at a process's temperature, isn't tested here.", "the_layer_alone_in_rev-vdW-DF2": {"copies_by_their_bonds": {"C to 1 Mo; C to 2 Mo (×4)": 4}}, "known_errors": ["Against 9 binding energies of H, O and small molecules on Ru, Rh and Ir, derived from measurements, the mean absolute error was 0.33 eV (29% of the mean size) in rev-vdW-DF2, 0.49 (43%) in r²SCAN+rVV10, 0.33 (29%) in optB88-vdW and 0.29 (25%) in RPBE. In rev-vdW-DF2, all of them were too strong. RPBE's error is mostly that of NH₃ and two alkanes, which it binds too weakly or not at all. In rev-vdW-DF2, 7 differences between them of over 0.2 eV (0.61 on average) were 25% off, and 100% had the right sign. So rev-vdW-DF2 missed our pass mark (0.2 eV and 25%, with differences under 50% off and 85% right in sign). Trends between faces are barely tested. No measured case had a halogen, a precursor or a large ligand, or was on Mo or a compound.", "That check is of clean faces. Among spectators only two values were checked, water's binding among O on Ru and CO's barrier to burning among O on Rh (with 0.44 of a layer, against the measured 0.5), and the mean absolute error was 0.18 eV (20% of the mean size) in rev-vdW-DF2, 0.33 (37%) in r²SCAN+rVV10, 0.18 (21%) in optB88-vdW and 0.27 (30%) in RPBE. These are too few for a pass.", "A lower arrangement may exist. A fragment that is no step's reactant has seldom had such a start.", "Of 161 random states and tops on covered faces, a search twice as long from another seed found one lower by over 0.1 eV for 29 (18%), by 1.12 eV at most, and only a higher one for 25. It found one for 1 of the 2 that had none.", "In 14 random cases with no spin in the narrower cells, VASP's r²SCAN+rVV10 gave the saddles' heights over their two ends within 0.008 eV of this program's on average (1.0% of their mean size), and 0.04 eV at worst."], "search": "The learned potential PET-MAD relaxed 56 starts, and then 32 changes to the lowest. Another learned potential relaxed the lowest again. DFT relaxed 4 of the proposed structures.", "reaction": "NH3(g) → NH3*", "its_energy_eV": {"covered": {"rev-vdW-DF2": -0.84, "r²SCAN+rVV10": -0.9, "optB88-vdW": -0.89, "RPBE": -0.14, "range": "0.76 eV, 110% of their mean size (0.06 eV without RPBE)", "signs": "agree"}, "clean": {"rev-vdW-DF2": -1.12, "r²SCAN+rVV10": -1.21, "optB88-vdW": -1.12, "RPBE": -0.67}}, "rise_from_the_clean_face_eV": {"rev-vdW-DF2": 0.28, "r²SCAN+rVV10": 0.32, "optB88-vdW": 0.23, "RPBE": 0.53, "range": "0.30 eV, 88% of their mean size (0.09 eV without RPBE)", "signs": "agree"}, "in_rev-vdW-DF2": {"bonded": "N to 1 Mo", "bonded_on_the_clean_face": "N to 1 Mo", "bonds_to_the_slab_Å": {"N1–Mo(s)": [2.31]}, "own_bonds_Å": {"N1–H2": 1.02, "N1–H3": 1.03, "N1–H4": 1.02}, "bader_charge_e": 0.03, "bader_charges_e": {"N1": -1.07, "H2": 0.36, "H3": 0.37, "H4": 0.37}, "work_function_eV": {"the_layer_alone": 3.47, "with_it": 3.37}, "wavenumbers_cm-1": "105 138 161 305 476 506 1097 1560 1582 3292 3397 3426", "to_the_nearest_spectators_Å": ["H4–H(l) 1.98", "H2–H(l) 2.06", "N1–H(l) 2.67"], "structure_Å": "N1 0.00 0.00 2.26; H2 -0.87 -0.26 2.74; H3 0.70 -0.72 2.45; H4 0.35 0.89 2.64; Mo(s) -0.25 0.12 -0.03; H(l) 0.96 2.76 2.85; H(l) -2.12 -1.89 2.85; H(l) -1.84 1.91 2.47"}, "notes": ["Some of the clean face's values are from a cell of another width."], "run_times": ["a search for a fragment's layers with the learned potential PET-MAD (190 atoms): 2,971 s on 16 vCPUs (AMD EPYC).", "anneals by molecular dynamics, and relaxations with a learned potential, and not DFT (140 atoms): 164 s on one shared H100.", "relaxations with a learned potential, and not DFT, 2 runs (140 to 144 atoms): 1 to 2 s each on one shared H100.", "rev-vdW-DF2 relaxation of a slab in our DFT code, 8 runs (140 to 144 atoms): 162 to 1,117 s each on 16 vCPUs (AMD EPYC, Intel Xeon).", "rev-vdW-DF2 single point on a slab in our DFT code, with a search for lower electronic states, 4 runs (140 to 144 atoms): 57 to 584 s each on 16 vCPUs (AMD EPYC).", "a search for a fragment's poses with the learned potential PET-MAD (104 atoms): 131 s on 16 vCPUs (Intel Xeon).", "a search for a fragment's poses among spectators with the learned potential PET-MAD (144 atoms): 321 s on 16 vCPUs (Intel Xeon).", "r²SCAN+rVV10 single point on a slab in our DFT code, with a search for lower electronic states, 2 runs (140 to 144 atoms): 470 to 674 s each on 16 vCPUs (Intel Xeon).", "optB88-vdW single point on a slab in our DFT code, with a search for lower electronic states, 2 runs (140 to 144 atoms): 102 to 139 s each on 16 vCPUs (AMD EPYC).", "RPBE single point on a slab in our DFT code, with a search for lower electronic states, 2 runs (140 to 144 atoms): 93 to 119 s each on 16 vCPUs (AMD EPYC, Intel Xeon).", "rev-vdW-DF2 force constants of an adsorbate by finite differences in our DFT code (144 atoms): 746 s on 16 vCPUs (AMD EPYC)."]}